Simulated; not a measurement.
{"fragment": "AlCl2", "formula": "AlCl2", "face": "D0₂₃-ZrAl₃(110)", "about": "Part of a network of reactions for the thermal atomic layer deposition of ZrAl3 on itself. The slab was cut from the crystal at rev-vdW-DF2's lattice (a = 4.007, c = 17.296 Å), and is 8.6 Å thick, with its lowest 57% of atoms held and Al outermost. In rev-vdW-DF2 it had the lowest surface energy of 26 endings of 5 low-index faces that aren't polar, each in its smallest cell, at chemical potentials midway between those of the film's equilibria with its two neighbouring solids. In rev-vdW-DF2's tests of this slab with Cl, CO and an adatom, a finer k-mesh than the energies' moved an energy of adsorption by up to 0.03 eV (1.9%), a wider cell (where the site was the same) by 0.01 eV (0.7%), and more held layers by 0.05 eV (3.6%), where the percentages are of those energies' mean size. The film is taken to be this form of the crystal, though it may grow in another, or be amorphous.", "method": "Plane-wave PAW DFT. rev-vdW-DF2 made the structures and vibrations, from starts that learned potentials proposed, and r²SCAN+rVV10, optB88-vdW and RPBE are single points on those structures. optB88-vdW is close kin to rev-vdW-DF2, so their agreement shows little, and RPBE has no dispersion, so it binds large fragments too weakly. A star marks what is adsorbed. Each fragment is alone in its cell on a clean face, where a film that grows is crowded and rough. Energies are electronic, with no zero-point energy unless they say so. The slab is Al66Zr18, with its lowest 48 atoms held, in a cell of 1.47 nm² by 25 Å, with a dipole correction. Its k-mesh is 2×2 shifted for structures and 3×3 shifted for energies, which are extrapolated from a Gaussian smearing of 0.2 eV. Each energy had a search for lower electronic states. rev-vdW-DF2's also tested for a magnet, and the other methods have spin only where it found one. Free molecules and solids were relaxed in rev-vdW-DF2 too, in cells and meshes of their own, and each method has one cutoff for them and the slab. Atoms count as bonded within 1.22 times the sum of their covalent radii plus 0.1 Å, and hollows of different stacking aren't told apart. Wavenumbers are with the slab held still, so by the reduced mass the stretch of a bond to one of its atoms is too low, by up to about half where that atom is much the lighter.", "search": "The learned potential PET-MAD relaxed 112 starts, which were made by docking it at random sites. It then tried 64 changes to the lowest. Another learned potential relaxed 144 more starts. DFT relaxed 5 of the proposed structures.", "known_errors": ["Against 9 binding energies of H, O and small molecules on Ru, Rh and Ir, derived from measurements, the mean absolute error was 0.33 eV (29% of the mean size) in rev-vdW-DF2, 0.49 (43%) in r²SCAN+rVV10, 0.33 (29%) in optB88-vdW and 0.29 (25%) in RPBE. In rev-vdW-DF2, all of them were too strong. RPBE's error is mostly that of NH₃ and two alkanes, which it binds too weakly or not at all. In rev-vdW-DF2, 7 differences between them of over 0.2 eV (0.61 on average) were 25% off, and 100% had the right sign. So rev-vdW-DF2 missed our pass mark (0.2 eV and 25%, with differences under 50% off and 85% right in sign). Trends between faces are barely tested. No measured case had a halogen, a precursor or a large ligand, or was on Mo or a compound.", "In all 26 whole reactions that were checked against tabulated enthalpies (of metal halides, carbonyls and RuO₄), all four methods put the way from the gaseous precursor to the film too far uphill, by a mean 1.6 to 1.9 eV a molecule (47% to 57% of the mean size). Their spread doesn't show this error, and how it's shared among the steps is unknown.", "A random 75 early fragments were searched again, about three times as hard and from another seed. In rev-vdW-DF2 that found a state over 0.1 eV lower (3% of a mean formation energy) in 6 of them, by at most 0.8 eV. The larger ones among them had had about 50 to 65 starts on PET-MAD, where later ones have 112."], "first_starts_that_became_something_else_on_PET-MAD": {"AlCl* + Cl*": 7, "Al* + 2 Cl*": 1}, "formation_energy_eV": {"reaction": "Al(solid) + 2 HCl(g) → AlCl2* + H2(g)", "rev-vdW-DF2": -3.4, "r²SCAN+rVV10": -3.5, "optB88-vdW": -3.57, "RPBE": -2.83, "range": "0.74 eV, 22% of their mean size (0.17 eV without RPBE)", "signs": "agree"}, "in_rev-vdW-DF2": {"bonded": "Al to 4 Al and 1 Zr; Cl to 1 Al", "bonds_to_the_slab_Å": {"Al1–Zr(s)": [2.73], "Al1–Al(s)": [2.93, 2.95, 2.98, 3.0], "Cl2–Al(s)": [2.48]}, "own_bonds_Å": {"Al1–Cl2": 2.28, "Al1–Cl3": 2.16}, "bader_charge_e": -0.7, "bader_charges_e": {"Al1": 0.99, "Cl2": -0.87, "Cl3": -0.82}, "work_function_eV": {"clean": 4.21, "with_it": 4.56}, "d_band_centre_of_the_bonded_atoms_when_clean_eV": 1.24, "largest_move_of_a_slab_atom_Å": 0.15, "wavenumbers_cm-1": "37 47 62 103 139 158 185 358 462", "structure_Å": "Al1 0.00 0.00 1.23; Cl2 -2.05 0.12 2.23; Cl3 1.44 0.17 2.84; Zr(s) 0.15 -0.15 -1.48; Al(s) 2.67 -0.63 0.00; Al(s) 0.64 -2.65 0.03; Al(s) -2.53 0.37 -0.19; Al(s) -0.43 2.47 -0.32"}, "run_times": ["a search for a fragment's poses with the learned potential PET-MAD (87 atoms): 612 s on 16 vCPUs (Intel Xeon).", "relaxations with a learned potential, and not DFT (87 atoms): 20 s on one shared H100.", "rev-vdW-DF2 relaxation of a slab, 6 runs (84 to 87 atoms): 34 to 369 s each on 16 vCPUs (AMD EPYC, Intel Xeon).", "rev-vdW-DF2 single point on a slab, with a search for lower electronic states, 3 runs (84 to 87 atoms): 63 to 449 s each on 16 vCPUs (AMD EPYC, Intel Xeon).", "r²SCAN+rVV10 single point on a slab, with a search for lower electronic states, 2 runs (84 to 87 atoms): 99 to 131 s each on 16 vCPUs (AMD EPYC, Intel Xeon).", "optB88-vdW single point on a slab, with a search for lower electronic states, 2 runs (84 to 87 atoms): 56 to 58 s each on 16 vCPUs (AMD EPYC).", "RPBE single point on a slab, with a search for lower electronic states, 2 runs (84 to 87 atoms): 24 to 31 s each on 16 vCPUs (AMD EPYC).", "rev-vdW-DF2 force constants of an adsorbate by finite differences in the DFT code (87 atoms): 189 s on 16 vCPUs (AMD EPYC)."]}